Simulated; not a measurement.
{"fragment": "C2", "formula": "C2", "face": "CoSi(100)", "about": "Part of a network of reactions for the thermal atomic layer deposition of CoSi on itself. The slab was cut from the crystal at rev-vdW-DF2's lattice (a = 4.419 Å), and is 7.5 Å thick, with its lowest 50% of atoms held and Co and Si outermost. In rev-vdW-DF2 it had the lowest surface energy, by only 1 to 3%, of 29 endings of 6 low-index faces that aren't polar, each in its smallest cell, at chemical potentials midway between those of the film's equilibria with its two neighbouring solids. In rev-vdW-DF2's tests of this slab with Cl, CO and an adatom, a finer k-mesh than the energies' moved an energy of adsorption by up to 0.008 eV (0.5%), a wider cell (where the site was the same) by 0.005 eV (0.3%), and more held layers by 0.01 eV (0.7%), where the percentages are of those energies' mean size. The clean slab has no moment in rev-vdW-DF2, but r²SCAN+rVV10 has a magnetic state that is 20 meV an atom lower, which isn't used.", "method": "Plane-wave PAW DFT. rev-vdW-DF2 made the structures and vibrations, from starts that learned potentials proposed, and r²SCAN+rVV10, optB88-vdW and RPBE are single points on those structures. optB88-vdW is close kin to rev-vdW-DF2, so their agreement shows little, and RPBE has no dispersion, so it binds large fragments too weakly. A star marks what is adsorbed. Each fragment is alone in its cell on a clean face, where a film that grows is crowded and rough. Energies are electronic, with no zero-point energy unless they say so. The slab is Co48Si48, with its lowest 48 atoms held, in a cell of 1.17 nm² by 22.5 Å, with a dipole correction. Its k-mesh is 2×2 shifted for structures and 3×3 for energies, which are extrapolated from a Gaussian smearing of 0.2 eV. Each energy had a search for lower electronic states. rev-vdW-DF2's also tested for a magnet, and the other methods have spin only where it found one. Free molecules and solids were relaxed in rev-vdW-DF2 too, in cells and meshes of their own, and each method has one cutoff for them and the slab. Atoms count as bonded within 1.22 times the sum of their covalent radii plus 0.1 Å, and hollows of different stacking aren't told apart. Wavenumbers are with the slab held still, so by the reduced mass the stretch of a bond to one of its atoms is too low, by up to about half where that atom is much the lighter.", "search": "The learned potential PET-MAD relaxed 40 starts, which were made by docking it at random sites. It then tried 16 changes to the lowest. Another learned potential relaxed 48 more starts. DFT relaxed 3 of the proposed structures.", "known_errors": ["Against 9 binding energies of H, O and small molecules on Ru, Rh and Ir, derived from measurements, the mean absolute error was 0.33 eV (29% of the mean size) in rev-vdW-DF2, 0.49 (43%) in r²SCAN+rVV10, 0.33 (29%) in optB88-vdW and 0.29 (25%) in RPBE. In rev-vdW-DF2, all of them were too strong. RPBE's error is mostly that of NH₃ and two alkanes, which it binds too weakly or not at all. In rev-vdW-DF2, 7 differences between them of over 0.2 eV (0.61 on average) were 25% off, and 100% had the right sign. So rev-vdW-DF2 missed our pass mark (0.2 eV and 25%, with differences under 50% off and 85% right in sign). Trends between faces are barely tested. No measured case had a halogen, a precursor or a large ligand, or was on Mo or a compound.", "No measured case had B, Si, P, a bare cluster or a C–C scission, and the error in an energy of formation grows with each atom.", "A random 75 early fragments were searched again, about three times as hard and from another seed. In rev-vdW-DF2 that found a state over 0.1 eV lower (3% of a mean formation energy) in 6 of them, by at most 0.8 eV. The larger ones among them had had about 50 to 65 starts on PET-MAD, where later ones have 112."], "formation_energy_eV": {"reaction": "2 CH4(g) → C2* + 4 H2(g)", "rev-vdW-DF2": 3.94, "r²SCAN+rVV10": 4.13, "optB88-vdW": 4.0, "RPBE": 4.53, "range": "0.59 eV, 14% of their mean size (0.19 eV without RPBE)", "signs": "agree"}, "formation_energy_per_atom_eV": {"rev-vdW-DF2": 1.97, "r²SCAN+rVV10": 2.07, "optB88-vdW": 2.0, "RPBE": 2.27}, "in_rev-vdW-DF2": {"bonded": "C to 2 Co and 1 Si (×2)", "bonds_to_the_slab_Å": {"C1–Co(s)": [1.9, 2.25], "C1–Si(s)": [1.96], "C2–Co(s)": [1.86, 2.25], "C2–Si(s)": [1.96]}, "own_bonds_Å": {"C1–C2": 1.33}, "bader_charge_e": -1.46, "bader_charges_e": {"C1": -0.73, "C2": -0.73}, "work_function_eV": {"clean": 4.79, "with_it": 5.05}, "d_band_centre_of_the_bonded_atoms_when_clean_eV": -1.15, "largest_move_of_a_slab_atom_Å": 0.29, "wavenumbers_cm-1": "274 343 436 499 542 1425", "poses_and_their_eV_above_it_on_the_structures_mesh": [["C to 2 Co and 1 Si (×2)", 0.0], ["C to 2 Co and 2 Si; C to 2 Co and 1 Si", 0.14], ["C to 1 Co and 2 Si; C to 1 Co and 1 Si", 0.25]], "structure_Å": "C1 0.00 0.00 1.08; C2 0.94 -0.94 1.07; Co(s) 1.17 0.27 -0.82; Si(s) -0.53 -1.46 -0.12; Co(s) -1.31 0.88 0.02; Co(s) 1.77 -2.23 0.01"}, "run_times": ["a search for a fragment's poses with the learned potential PET-MAD (98 atoms): 275 s on 16 vCPUs (AMD EPYC).", "relaxations with a learned potential, and not DFT (98 atoms): 7 s on one shared H100.", "rev-vdW-DF2 relaxation of a slab, 4 runs (96 to 98 atoms): 26 to 80 s each on 16 vCPUs (AMD EPYC).", "rev-vdW-DF2 single point on a slab, with a search for lower electronic states, 3 runs (96 to 98 atoms): 20 to 503 s each on 16 vCPUs (AMD EPYC).", "r²SCAN+rVV10 single point on a slab, with a search for lower electronic states, 2 runs (96 to 98 atoms): 140 to 206 s each on 16 vCPUs (AMD EPYC).", "optB88-vdW single point on a slab, with a search for lower electronic states, 2 runs (96 to 98 atoms): 38 to 59 s each on 16 vCPUs (AMD EPYC).", "RPBE single point on a slab, with a search for lower electronic states, 2 runs (96 to 98 atoms): 33 to 76 s each on 16 vCPUs (AMD EPYC).", "rev-vdW-DF2 force constants of an adsorbate by finite differences in the DFT code (98 atoms): 222 s on 16 vCPUs (AMD EPYC)."]}